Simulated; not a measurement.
{"formula": "RbCoF3", "space_group": "Pm-3m", "property": "relaxed structure and ground state", "method": {"name": "PBEsol", "program": "dft", "in_general": "The crystal is relaxed with density functional theory in a plane-wave PAW code, using PBEsol, a GGA functional, with spin. DFT starts from a learned potential's guess (PET-MAD or PET-OMat) where that lies near the starting structure, and from the starting structure too where the guess goes far. A few collinear magnetic orders are tried wherever a moment survives, and the relaxation keeps the starting symmetry unless such an order lowers it. All this is at 0 K, for perfectly ordered crystals, without zero-point energy, spin–orbit coupling, a Hubbard U or long-range dispersion forces."}, "caution": "Some of these results are doubtful; see the notes after them.", "structure": {"cell": {"a": 4.087}, "sites": [["Rb", "1a", 0, 0, 0], ["Co", "1b", 0.5, 0.5, 0.5], ["F", "3c", 0, 0.5, 0.5]], "relaxed_in": "PBEsol", "starting_structure": "a calculated one from the Materials Cloud three-dimensional crystals database, as copied in the data set Massive Atomic Diversity", "before_relaxation": {"space_group": "Pm-3m", "cell": {"a": 4.081}, "sites": [["Rb", "1a", 0, 0, 0], ["Co", "1b", 0.5, 0.5, 0.5], ["F", "3c", 0, 0.5, 0.5]]}}, "values": {"volume_Å3_per_atom": 13.65, "density_g_per_cm3": 4.9, "formation_energy_eV_per_atom": -2.136, "band_gap_eV": 0.41, "least_direct_gap_eV": 0.42, "magnetic_order": "antiferromagnetic", "net_spin_moment_μB_per_formula_unit": 0.0, "largest_atomic_spin_moment_μB": 2.46}, "notes_on_the_results": {"notes": ["Relaxed RbCoF₃: space group Pm-3m, 5 atoms in the primitive cell, 13.65 Å³ per atom, 4.90 g/cm³", "Neighbours: Rb has 12 F at 2.89 Å [RbF₁₂ cuboctahedron]. Co has 6 F at 2.04 Å [CoF₆ octahedron]. F has 2 Co at 2.04 Å (180° apart) and 4 Rb at 2.89 Å. The shortest Rb–Co distance is 3.54 Å.", "Formation energy: −2.136 eV per atom, from bcc Rb (space group Im-3m), ferromagnetic hcp Co (space group P6_3/mmc) and F₂ molecules.", "Magnetism: antiferromagnetic, with no net moment. Spins are opposed in all of the Co–Co pairs at 4.09 Å and in none at 5.78 Å. The spins form alternating (111) layers, 2.4 Å apart. The pairs that F bridges at over 140° are Co–F–Co at 4.09 Å (180°), all opposed. The moments within atomic spheres, whose radii are about 0.4 of each atom's shortest bond and so grow with it, are Co ±2.46 μB.", "This is the lowest state found from 19 collinear starts. On one structure close to the final one, rougher runs with fewer k-points give the states these energies in meV per Co, by the share of Co–Co pairs that are opposed: this order (all at 4.09 Å), −98; 2/3 at 4.09 Å, −57; 1/3 at 4.09 Å, −22; parallel, 0. With each relaxed and with the full k-points, this state lies 98 meV per Co below parallel spins. In the list, the states at −22 and 0 are metals.", "The starting symmetry leaves electrons in a partly filled degenerate level, so strains that split it were tried too, and led to this state. Parallel spins weren't found with it split alike, so the difference between the two isn't a coupling of spins alone, and isn't counted as one.", "That distortion strains the crystal by up to 0.2%, which is averaged out in the structure above.", "Band gap (PBEsol): 0.41 eV, indirect. The least direct gap is 0.42 eV. That is in the zone of the magnetic cell, which is twice as large as the crystal's primitive cell and folds its bands."]}, "run_times": {"this_calculation": ["PBEsol single point, 19 runs: from 3 s (5 atoms, 196 k-points, spin-polarised, light settings) to 16 s (10 atoms, 108 k-points, spin-polarised, light settings) on 4 vCPUs, summing to 2.8 min.", "PBEsol single point (20 atoms, 324 k-points, spin-polarised): 31 s on 16 vCPUs (Intel Xeon).", "PBEsol relaxation, 2 runs (spin-polarised): 7 s (10 atoms, 5×5×5 k-mesh, 5 steps) and 14 s (5 atoms, 9×9×9 k-mesh, 6 steps) on 4 vCPUs.", "PBEsol relaxation, 3 runs (spin-polarised): from 6 s (10 atoms, 9×9×9 k-mesh, 2 steps) to 12 s (10 atoms, 300 k-points, 7 steps) on 16 vCPUs (AMD EPYC), summing to 30 s.", "PBEsol single point, 4 runs (10 atoms, 128 k-points, spin-polarised, light settings): 5 to 10 s each on 4 vCPUs (Intel Xeon), summing to 31 s.", "PBEsol single point with band energies (10 atoms, 7×7×7 k-mesh, bands at 113 k-points, spin-polarised): 21 s on 16 vCPUs (AMD EPYC).", "PBEsol single point with band energies (10 atoms, 7×7×7 k-mesh, bands at 12 k-points, spin-polarised): 6 s on 4 vCPUs (AMD EPYC).", "Together these used 37 vCPU-minutes."]}}